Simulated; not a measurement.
{"step": "Ni(EtCp)2* → Ni(EtCp)* + (EtCp)*", "covered_by": "I*, 6 in the cell, or 3.9 a nm²", "abbreviations": {"EtCp": "ethylcyclopentadienyl, C7H9"}, "face": "NiSi(111)", "about": "Part of a network of reactions for the thermal atomic layer deposition of NiSi on itself. The slab was cut from the crystal at rev-vdW-DF2's lattice (a = 5.156, b = 3.364, c = 5.600 Å), and is 8.2 Å thick, with its lowest 57% of atoms held and Ni and Si outermost. In rev-vdW-DF2 it had the lowest surface energy, by only 1 to 3%, of 39 endings of 9 low-index faces that aren't polar, each in its smallest cell, at chemical potentials midway between those of the film's equilibria with its two neighbouring solids. In rev-vdW-DF2's tests of this slab with Cl, CO and an adatom, a finer k-mesh than the energies' moved an energy of adsorption by up to 0.01 eV (0.8%), a wider cell (where the site was the same) by 0.009 eV (0.7%), and more held layers by 0.03 eV (2.3%), where the percentages are of those energies' mean size.", "method": "Plane-wave PAW DFT in our DFT code. rev-vdW-DF2 made the structures and vibrations, from starts that learned potentials proposed, and r²SCAN+rVV10, optB88-vdW and RPBE are single points on those structures. optB88-vdW is close kin to rev-vdW-DF2, so their agreement shows little. RPBE has no dispersion, so it binds large fragments too weakly, to the slab and to each other. A star marks what is adsorbed. Energies are electronic, with no zero-point energy unless they say so. PET-MAD ran with D3 dispersion. The slab is Ni56Si64, with its lowest 68 atoms held, in a cell of 1.54 nm² by 30 Å, with a dipole correction. Its k-mesh is 2×2 shifted for structures and 3×3 shifted for energies, which are extrapolated from a Gaussian smearing of 0.2 eV. Each energy had a search for lower electronic states. rev-vdW-DF2's also tested for a magnet, and the other methods have spin only where it found one. In a bond or a structure the slab's atoms are marked (s) and the layer's (l), and z is from the slab's highest atom under the layer alone. Atoms count as bonded within 1.22 times the sum of their covalent radii plus 0.1 Å, and hollows of different stacking aren't told apart. Wavenumbers are with the slab held still, so by the reduced mass the stretch of a bond to one of its atoms is too low, by up to about half where that atom is much the lighter. The layer is held still too, so the stretch of a heavy atom's bond to one of its light atoms can be several times too low. The layer's copies are spectators, and whatever the equation names is added to them. Every structure has that same count, which stay whole on the slab but are arranged anew, and its energy is taken against the layer alone, as its own search arranged it, which needn't be the lowest way. What is added can squeeze the spectators into the rest of a small cell, which can cost more than on a wide face at this coverage. Only a metal atom that is added, bare or in a complex, may bond to spectators, and not if one of its ligands is their like. Any other bond to one counts as another species, and so as another step. Whether such a layer would form, or last at a process's temperature, isn't tested here. Each reactant and product is at its lowest found, in a cell of its own with the whole layer. But Ni(EtCp)2* was sought by landing the free molecule, so a lower form may lie behind a barrier. A path may pass through such a form, and the values still count from the given one.", "the_layer_alone_in_rev-vdW-DF2": {"copies_by_their_bonds": {"I to 1 Si": 4, "I to 1 Ni and 1 Si": 2}}, "search": "The learned potential PET-MAD began 32 scans, tried tops in 80 further arrangements of the spectators, and refined the lowest. DFT tried 3 of its lowest paths, and a lower one may exist. Moves between sites, of the spectators too, are taken to be faster than the step.", "known_errors": ["Against 15 barriers of small molecules on Ru, Rh, Ir and NiAl, derived from measurements (three are those of functionals that match molecular beams, one of them RPBE), the mean absolute error was 0.41 eV (46% of the mean size) in rev-vdW-DF2, 0.50 (55%) in r²SCAN+rVV10, 0.35 (39%) in optB88-vdW and 0.16 (18%) in RPBE. On average rev-vdW-DF2 put the 7 from the gas 0.56 eV (77%) too low, the 5 splittings on the surface 0.29 eV (31%) too low and the 3 recombinations 0.28 eV (22%) too high. In rev-vdW-DF2, 29 differences between them of over 0.2 eV (0.87 on average) were 58% off, and 86% had the right sign. So rev-vdW-DF2 missed our pass mark (0.2 eV and 25%, with differences under 50% off and 85% right in sign). RPBE met it. Trends between faces are barely tested. No measured case had a halogen, a precursor or a large ligand, or was on Mo or a silicide.", "In all 26 whole reactions that were checked against tabulated enthalpies (of metal halides, carbonyls and RuO₄), all four methods put the way from the gaseous precursor to the film too far uphill, by a mean 1.6 to 1.9 eV a molecule (47% to 57% of the mean size). Their spread doesn't show this error, and how it's shared among the steps is unknown.", "That check is of clean faces. Among spectators only two values were checked, water's binding among O on Ru and CO's barrier to burning among O on Rh (with 0.44 of a layer, against the measured 0.5), and the mean absolute error was 0.18 eV (20% of the mean size) in rev-vdW-DF2, 0.33 (37%) in r²SCAN+rVV10, 0.18 (21%) in optB88-vdW and 0.27 (30%) in RPBE. These are too few for a pass.", "A lower arrangement may exist. A fragment that is no step's reactant has seldom had such a start.", "Of 161 random states and tops on covered faces, a search twice as long from another seed found one lower by over 0.1 eV for 29 (18%), by 1.12 eV at most, and only a higher one for 25. It found one for 1 of the 2 that had none.", "In 14 random cases with no spin in the narrower cells, VASP's r²SCAN+rVV10 gave the saddles' heights over their two ends within 0.008 eV of this program's on average (1.0% of their mean size), and 0.04 eV at worst."], "outcome": "The top is a saddle that was converged on DFT's forces, with a negative curvature along its mode. DFT relaxations from its two sides gave the structures before and after it. Those could stop at 0.05 eV/Å, so either may be a shelf and no true minimum.", "top_above_the_reactants_eV": {"covered": {"rev-vdW-DF2": 1.45, "r²SCAN+rVV10": 1.25, "optB88-vdW": 1.4, "RPBE": 1.86, "range": "0.61 eV, 41% of their mean size (0.20 eV without RPBE)"}}, "top_above_the_free_molecule_eV": {"covered": {"r²SCAN+rVV10": -0.36, "optB88-vdW": -0.54, "RPBE": 2.23, "signs": "differ, but only by RPBE's"}}, "rates": {"about": "By transition-state theory, at kT/h over the highest in free energy of the top and the two sides, with no tunnelling, diffusion or count of equivalent paths. Where two fragments meet, a constant is per site, and is to be multiplied by both coverages. The adsorbate's atoms vibrate harmonically on a rigid slab, with imaginary modes and those under 50 cm⁻¹ raised to that, which understates the entropy of what is loosely bound. They leave out the layer's own vibrations and the entropy of its arrangements. The products apart have no energy here, so no rise to them is counted.", "°C": [200, 300, 400], "forward": {"rev-vdW-DF2_zero_point_change_to_the_top_eV": -0.06, "rev-vdW-DF2_prefactor_over_the_top_at_300_°C_per_s": "1.9e+12", "log10_rate_constant_per_s": {"rev-vdW-DF2": [-2.5, 0.1, 2.0], "r²SCAN+rVV10": [-0.4, 1.8, 3.4], "optB88-vdW": [-1.9, 0.6, 2.3], "RPBE": [-6.9, -3.5, -1.1], "range": [6.5, 5.3, 4.5], "range_without_RPBE": [2.1, 1.7, 1.4]}}, "from_the_gas": {"about": "Of an ideal gas that is trapped at every collision, and then either leaves or takes this step, on 15 sites a nm². It assumes a free way to where the path begins, which may be a ready hole in the layer, so the real chance may be orders of magnitude lower.", "collisions_per_site_and_s_at_10_Pa": [5200.0, 4700.0, 4300.0], "log10_chance_per_collision_if_the_way_in_is_free": {"rev-vdW-DF2": [-4.6, -5.2, -5.6], "r²SCAN+rVV10": [-4.4, -5.0, -5.4], "optB88-vdW": [-2.4, -3.4, -4.0], "RPBE": [-32.0, -27.8, -24.8], "range": [29.6, 24.4, 20.8], "range_without_RPBE": [2.2, 1.8, 1.6]}}}, "in_rev-vdW-DF2": {"apart": {"Ni(EtCp)2*": "C to 1 Si (×2)"}, "along_the_path": {"before": {"eV_against_the_top_on_the_structures_mesh": -1.06, "parting_Ni1–C25_Å": 1.94, "bonded": "C to 1 Si (×3)"}, "top": {"eV_against_the_top_on_the_structures_mesh": 0.0, "parting_Ni1–C25_Å": 2.91, "bonded": "C to 1 Si (×3)"}, "after": {"eV_against_the_top_on_the_structures_mesh": -2.27, "parting_Ni1–C25_Å": 5.06, "bonded": "Ni to 3 Si; C to 1 Si (×3)"}}, "at_the_top": {"bonds_to_the_slab_Å": {"C28–Si(s)": [1.98], "C30–Si(s)": [1.92], "C32–Si(s)": [1.94]}, "own_bonds_Å": {"C2–C6": 1.53, "Ni1–C9": 2.18, "C6–C9": 1.5, "Ni1–C10": 2.18, "C9–C10": 1.43, "Ni1–C12": 2.09, "C10–C12": 1.43, "Ni1–C14": 2.06, "C12–C14": 1.44, "Ni1–C16": 2.1, "C9–C16": 1.44, "C14–C16": 1.43, "C18–C22": 1.52, "C22–C25": 1.5, "C25–C26": 1.36, "C26–C28": 1.5, "C28–C30": 1.54, "C25–C32": 1.51, "C30–C32": 1.55, "Ni1–H33": 1.62, "C32–H33": 1.17}, "bader_charge_e": -1.46, "bader_charges_e": {"Ni1": 0.52, "C2": 0.03, "C6": 0.06, "C9": -0.08, "C10": -0.11, "C12": -0.12, "C14": -0.12, "C16": -0.12, "C18": 0.03, "C22": 0.04, "C25": -0.04, "C26": -0.05, "C28": -0.55, "C30": -0.59, "C32": -0.63}, "work_function_eV": {"the_layer_alone": 4.93, "with_it": 4.39}, "moment_of_the_cell_μB": 1.27, "wavenumbers_cm-1": "56i 45 56 63 68 82 86 93 115 152 157 174 189 197 215 237 254 265 313 325 348 371 419 449 499 561 568 598 614 619 633 714 735 756 758 769 780 805 828 830 853 864 883 905 931 968 971 1009 1010 1015 1028 1032 1043 1048 1052 1056 1072 1143 1167 1182 1216 1218 1228 1242 1243 1288 1319 1327 1343 1360 1366 1375 1388 1415 1440 1448 1449 1453 1461 1511 1572 2248 2801 2889 2905 2932 2935 2942 2943 2973 3004 3004 3011 3013 3108 3123 3129 3141 3158", "to_the_nearest_spectators_Å": ["H15–I(l) 2.91", "H23–I(l) 2.96", "H27–I(l) 3.03"]}}, "notes": ["The clean face's top is no saddle.", "In RPBE the reactant lies above the free molecule at this structure, so barriers and rates from that state mean little there."], "doubts": ["The barrier to getting through the layer from the gas has no estimate here, and may be what limits this step."], "run_times": ["a search for a fragment's layers with the learned potential PET-MAD (136 atoms): 3,030 s on 16 vCPUs (AMD EPYC).", "anneals by molecular dynamics, and relaxations with a learned potential, and not DFT (126 atoms): 107 s on one shared H100.", "relaxations with a learned potential, and not DFT (126 atoms): 1 s on one shared H100.", "rev-vdW-DF2 relaxation of a slab in our DFT code, 4 runs (126 atoms): 106 to 313 s each on 16 vCPUs (AMD EPYC, Intel Xeon).", "rev-vdW-DF2 single point on a slab in our DFT code, with a search for lower electronic states, 3 runs (126 atoms): 74 to 2,286 s each on 16 vCPUs (AMD EPYC, Intel Xeon).", "a search for a fragment's poses with the learned potential PET-MAD (153 atoms): 2,976 s on 16 vCPUs (AMD EPYC).", "a search for a step's saddles with the learned potential PET-MAD, 2 runs (153 to 159 atoms): 3,890 to 5,353 s each on 16 vCPUs (AMD EPYC, Intel Xeon).", "a search for a fragment's poses among spectators with the learned potential PET-MAD (159 atoms): 527 s on 16 vCPUs (AMD EPYC).", "rev-vdW-DF2 search for a saddle and its ends in our DFT code, with the learned potential PET-MAD choosing the steps (159 atoms): 9,182 s on 16 vCPUs (AMD EPYC).", "r²SCAN+rVV10 single point on a slab in our DFT code, with a search for lower electronic states (126 atoms): 509 s on 16 vCPUs (Intel Xeon).", "optB88-vdW single point on a slab in our DFT code, with a search for lower electronic states (126 atoms): 275 s on 16 vCPUs (Intel Xeon).", "RPBE single point on a slab in our DFT code, with a search for lower electronic states (126 atoms): 74 s on 16 vCPUs (AMD EPYC).", "rev-vdW-DF2 single point on a slab in our DFT code, with a search for lower electronic states (159 atoms): 461 s on 32 vCPUs (AMD EPYC).", "r²SCAN+rVV10 single point on a slab in our DFT code, with a search for lower electronic states (159 atoms): 520 s on 32 vCPUs (AMD EPYC).", "optB88-vdW single point on a slab in our DFT code, with a search for lower electronic states (159 atoms): 325 s on 32 vCPUs (AMD EPYC).", "RPBE single point on a slab in our DFT code, with a search for lower electronic states (159 atoms): 290 s on 32 vCPUs (Intel Xeon).", "rev-vdW-DF2 force constants of an adsorbate by finite differences in our DFT code, 6 runs (159 atoms): 1,661 to 5,816 s each on 16 vCPUs (AMD EPYC, Intel Xeon)."]}